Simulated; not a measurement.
{"formula": "Co2NiAl4", "space_group": "R-3m", "property": "Bader charges", "method": {"name": "r²SCAN, with Bader's analysis of the density", "program": "our DFT code", "known_error": "In our tests on over 100 crystals, our DFT code's and VASP's mean charges of an element differed by 0.01 e in the median, and by about 0.3 e at most, in perchlorates, where our DFT code's match a calculation with all the electrons."}, "notes": ["A Bader charge is not an oxidation state: in a salt it's usually smaller, and in an alloy it also counts how the atoms share the space.", "Our own script averages the atoms' charges, and gives any maximum of the density on a bond between two like atoms of a non-metal or metalloid to those atoms.", "Electrons between the atoms, as in an electride, count as an atom's unless the density has a maximum there.", "The remaining notes are on the crystal's structure and ground state.", "r²SCAN puts the magnetic metals Cr, Fe and Co too low in energy beside many of their compounds, so one that has been made can seem unstable, most of all where that element is among its competing phases."], "values": {"mean_charges_e": {"Co": -2.95, "Ni": -1.34, "Al": 1.81}, "mean_basin_volumes_Å3": {"Co": 23.6, "Ni": 15.4, "Al": 6.6}}, "structure": {"cell": {"a": 4.004, "c": 19.221}, "sites": [["Co", "6c", 0, 0, 0.2567], ["Ni", "3a", 0, 0, 0], ["Al", "6c", 0, 0, 0.1302], ["Al", "6c", 0, 0, 0.3837]], "relaxed_in": "r²SCAN", "starting_structure": "a calculated one from the Alexandria database"}, "ground_state": {"method": "r²SCAN", "program": "our DFT code", "energy_above_hull_meV_per_atom": 78, "magnetic_order": "none"}, "run_times": {"this_property": ["Our DFT code, r²SCAN single point with Bader charges (7 atoms, 1,323 k-points): 23 s on 4 vCPUs (AMD EPYC)."]}}